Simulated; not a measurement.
{"material": "amorphous HfAl₂O₅", "defect": "P in place of Al", "method": "These results are calculated by density functional theory, in the hybrid HSE06 unless a key names another functional. The film is modelled by 6 periodic cells, with no surface, which were chosen from 8 for a low energy and a wide gap. First the learned potential PET-MAD-S 1.6 quenched them from the melt at about 70 K/ps, with springs to keep hot anions from pairing. r²SCAN then aged each by keeping whichever of over 100 local disturbances lowered it, and r²SCAN+rVV10 relaxed it to zero stress. Plain r²SCAN then relaxed its atoms once more. Each site is a random Al atom of a cell. The film only relaxes about the defect, and isn't melted or annealed with it, so an impurity that was there during growth may be bonded otherwise. Our plane-wave PAW DFT code relaxed each charge at fixed volume and spin, first in r²SCAN (500 eV) from distorted starts and from the neighbouring charges' structures, and then in HSE06 (450 eV) from the best of those, at the k-point (¼, ¼, ¼), with Γ too for the band edges. Spin–orbit coupling and zero-point motion are left out. Charged cells have Kumagai and Oba's correction, and vertical levels that of Gake et al., both in our own code, with the film's dielectric constants from perturbation theory in r²SCAN, at Γ in one to three of its cells.", "known_error": "In our tests, mostly on vacancies, H and main-group guests in oxides and nitrides, a site's thermodynamic level in HSE06 moved by 0.05 eV in VASP at the same structures (root mean square), by 0.2 in a cell four times as large, and by 0.2 with 60% more starts, which moved a mean of six sites by 0.1. Most hardly moved, and a few by 1 eV or more. Those starts moved HSE06's vertical levels by 0.4 eV, and formation energies in both HSE06 and r²SCAN by 0.2, apart from two sites in Si₃N₄. Where we compared them, HSE06's gaps of such cells lay from about 1.5 eV under measured ones (SiO₂ and AlN) to about 1 over (Nb₂O₅), so whether a level near an edge is in a real film's gap isn't settled.", "check_against_measurements": "In HSE06, eleven vertical levels in amorphous oxides were 0.9 eV from measured absorption, photoemission and detrapping energies (root mean square), which misses our bar of 0.6, though an absorption also has the attraction that these leave out. The error in a change was 1.2 eV, against 2.1 for predicting none. HSE06's thermodynamic levels in two silicate glasses failed against redox potentials in melts: under 80% of pairs were in order, and changes were worse than predicting none. A melt compensates each charge and these cells don't, and the errors follow the defect's charge, by about 1 eV for each unit.", "definitions": "A level is the Fermi level at which two relaxed charges are equal in energy, whatever barrier lies between them. A vertical level keeps the atoms of its first charge, and has no attraction between electron and hole. Each method's edges are its own highest filled and lowest empty levels of the same cell with nothing added. They can be tail states, and they and the film's own traps can lie on the miscoordinated atoms that a fast quench leaves. U is the level at which a charge gains an electron less that at which it loses one. It is given only at sites where every carrier is on or beside the defect, and the spin on the P changes in both steps with no bond between anions made or broken, so its mean needn't be the difference of the mean levels. A carrier counts as spread if under about half of it lies in a sphere of 15 atoms' volume. So small a cell can't hold a shallow, hydrogen-like state. A state with no unpaired electron is spin-restricted. Each method has its own state of each charge, which is the lowest that it found, except that one with a spread carrier has to be 0.7 eV lower to count, and one with a carrier trapped elsewhere 0.5 eV. Charges that weren't tried can be lower, as the film itself can trap further carriers. A bond is any contact within 0.45 Å of the covalent radii's sum that no third atom bridges at over 80°. Formation energies have the Fermi level at the method's own valence edge, and exchange atoms with black P and fcc Al. They leave out what the glass itself gained, where undoing the defect shows a gain. If the P held all the change, its formal valence would be the charge plus 3. An atom's spin or share is that in its Voronoi cell.", "charges_tried": ["+2", "+1", "0", "−1"], "site": "6 of 6", "place_angstrom": [2.2, 8.17, 2.0], "bonds_of_the_Al_that_was_there_in_r2scan": "O at 1.76, O at 1.77, O at 1.79, O at 1.83, O at 1.92 Å", "the_host_cells_atoms_by_number_of_bonds_in_r2scan": {"Al": {"4": 12, "5": 16}, "Hf": {"5": 1, "6": 6, "7": 6, "8": 1}, "O": {"2": 1, "3": 59, "4": 10}}, "structure_before_relaxing_made_from_the_r2scan_host": {"lattice_angstrom": [[10.791, 0.1, -0.042], [0.098, 10.955, 0.252], [-0.041, 0.252, 10.757]], "positions_angstrom": {"Al1": [6.26, 1.24, 0.0], "Al2": [8.25, 2.68, 8.55], "Al3": [1.73, 4.39, 8.65], "Al4": [5.03, 7.85, 1.93], "Al5": [6.22, 3.87, 6.17], "Al6": [8.32, 8.06, 10.44], "Al7": [5.21, 2.36, 2.54], "Al8": [2.79, 6.66, 9.93], "Al9": [5.79, 10.55, 2.61], "Al10": [7.37, 8.32, 4.0], "Al11": [9.44, 3.88, 0.47], "Al12": [7.8, 1.38, 5.52], "Al13": [8.97, 5.98, 2.09], "Al14": [10.79, 7.15, 8.44], "Al15": [3.87, 10.4, 11.01], "Al16": [1.21, 5.73, 1.28], "Al17": [8.58, 11.52, 2.58], "Al18": [5.78, 8.23, 9.68], "Al19": [8.44, 5.61, 4.8], "Al20": [10.71, 4.69, 6.47], "Al21": [3.26, 4.06, 3.18], "Al22": [4.01, 8.1, 4.74], "Al23": [6.09, 8.08, 6.47], "Al24": [4.8, 5.66, 8.22], "Al25": [1.66, 9.48, 9.8], "Al26": [0.92, 7.46, 5.62], "Al27": [5.47, 5.59, 3.84], "Hf28": [10.23, 8.89, 2.64], "Hf29": [9.37, 9.44, 5.95], "Hf30": [7.17, 10.64, 8.34], "Hf31": [10.33, 0.57, 7.71], "Hf32": [10.05, 2.88, 3.55], "Hf33": [2.32, 0.38, 2.7], "Hf34": [3.43, 1.25, 8.37], "Hf35": [2.83, 5.14, 5.9], "Hf36": [5.97, 4.76, 0.58], "Hf37": [10.67, 1.09, 0.13], "Hf38": [4.91, 0.54, 5.57], "Hf39": [1.71, 1.91, 5.59], "Hf40": [2.41, 3.09, 0.57], "Hf41": [7.77, 5.65, 8.47], "O42": [0.86, 5.72, 5.5], "O43": [2.72, 6.77, 0.94], "O44": [7.21, 1.45, 9.35], "O45": [5.57, 7.2, 4.8], "O46": [9.09, 5.53, 6.43], "O47": [10.81, 8.14, 6.98], "O48": [5.6, 0.9, 3.52], "O49": [2.68, 7.49, 5.71], "O50": [5.9, 4.79, 9.34], "O51": [7.29, 10.73, 6.12], "O52": [8.58, 4.13, 9.64], "O53": [1.34, 9.62, 2.91], "O54": [8.56, 1.6, 7.09], "O55": [5.67, 6.25, 2.12], "O56": [6.11, 2.66, 1.03], "O57": [10.48, 11.08, 5.95], "O58": [9.45, 4.78, 3.56], "O59": [13.15, 9.38, 0.61], "O60": [-0.23, 8.3, 4.61], "O61": [5.24, 0.49, 7.6], "O62": [3.12, 10.33, 9.27], "O63": [6.23, 6.52, 7.42], "O64": [3.43, 2.3, 2.33], "O65": [1.74, 5.21, 10.32], "O66": [4.63, 0.95, 10.21], "O67": [6.18, 8.89, 2.85], "O68": [10.48, 3.11, 5.49], "O69": [4.88, 9.38, 5.66], "O70": [2.99, 0.43, 4.6], "O71": [7.94, 4.74, 1.31], "O72": [0.72, 7.22, 2.28], "O73": [6.04, 8.93, 8.05], "O74": [3.65, 8.19, 3.02], "O75": [0.9, 1.64, 3.52], "O76": [6.84, 4.92, 4.86], "O77": [8.54, 1.55, 3.9], "O78": [2.66, 2.94, 9.29], "O79": [6.27, 2.23, 5.59], "O80": [9.27, 2.2, 1.54], "O81": [0.21, 5.32, 8.19], "O82": [8.55, 9.76, 3.69], "O83": [9.18, 7.19, 9.13], "O84": [7.08, 11.22, 1.61], "O85": [5.12, 3.91, 3.25], "O86": [10.29, 5.37, 1.04], "O87": [3.62, 1.88, 6.47], "O88": [7.38, 3.86, 7.48], "O89": [9.89, 10.69, 1.68], "O90": [5.02, 8.71, 0.38], "O91": [1.57, 3.71, 6.96], "O92": [3.66, 5.63, 4.08], "O93": [1.4, 7.78, 9.37], "O94": [8.26, 6.88, 3.54], "O95": [2.59, 3.49, 4.71], "O96": [9.1, 9.95, 7.92], "O97": [0.3, 10.55, 9.79], "O98": [7.71, 8.2, 5.74], "O99": [4.42, 7.06, 9.39], "O100": [9.05, 7.74, 1.29], "O101": [0.27, 3.23, 10.95], "O102": [1.8, 1.01, 0.75], "O103": [1.81, 4.34, 2.19], "O104": [6.94, 6.92, 10.24], "O105": [2.96, 5.63, 8.12], "O106": [7.37, 9.47, 10.03], "O107": [9.83, 1.94, 9.12], "O108": [1.49, 0.99, 7.46], "O109": [4.17, 10.64, 2.01], "O110": [4.07, 4.28, 0.65], "O111": [4.7, 4.6, 6.67], "P112": [2.2, 8.17, 2.0]}}, "gap_in_hse06_ev": 5.51, "gap_in_r2scan_ev": 4.44, "levels": [{"charges": "+2/+1", "above_valence_edge_in_hse06_ev": 4.41, "below_conduction_edge_in_hse06_ev": 1.1, "above_valence_edge_in_r2scan_ev": 3.59}, {"charges": "+1/0", "above_valence_edge_in_hse06_ev": 2.47, "below_conduction_edge_in_hse06_ev": 3.04, "above_valence_edge_in_r2scan_ev": 1.52}, {"charges": "0/−1", "above_valence_edge_in_hse06_ev": 4.88, "below_conduction_edge_in_hse06_ev": 0.63, "above_valence_edge_in_r2scan_ev": 3.93}, {"charges": "+2/0", "above_valence_edge_in_hse06_ev": 3.44, "below_conduction_edge_in_hse06_ev": 2.07, "above_valence_edge_in_r2scan_ev": 2.56}], "vertical_levels": [{"from_charge": "+1", "to_charge": "+2", "above_valence_edge_in_hse06_ev": 1.19, "below_conduction_edge_in_hse06_ev": 4.32}, {"from_charge": "+1", "to_charge": "0", "above_valence_edge_in_hse06_ev": 5.09, "below_conduction_edge_in_hse06_ev": 0.42}, {"from_charge": "0", "to_charge": "+1", "above_valence_edge_in_hse06_ev": 0.31, "below_conduction_edge_in_hse06_ev": 5.2}, {"from_charge": "−1", "to_charge": "0", "above_valence_edge_in_hse06_ev": 1.8, "below_conduction_edge_in_hse06_ev": 3.71}], "u_by_charge_in_hse06_ev": {"+1": -1.94, "0": 2.4}, "states_in_hse06": [{"charge": "+2", "unpaired_electrons": 0, "lowest_of_the_charges_tried_at_fermi_levels": "below 3.44 eV", "formation_energy_in_r2scan_ev": -0.44, "correction_included_in_hse06_ev": 0.58, "bonds_of_the_added_P": "O at 1.50, O at 1.54, O at 1.54, O at 1.56 Å", "unpaired_electrons_tried_in_either_method": [0], "starts": {"HSE06": 2, "r²SCAN": 10}, "largest_force_ev_per_angstrom": 0.023, "relaxed_positions_of_atoms_that_moved_over_0.15_angstrom": {"Al3": [1.57, 4.22, 8.73], "Al4": [6.53, 7.75, 1.27], "Al6": [8.94, 8.44, 10.41], "Al8": [2.61, 6.78, 9.36], "Al9": [5.68, 10.42, 2.56], "Al10": [7.27, 8.21, 4.08], "Al11": [9.53, 4.1, 0.34], "Al13": [8.79, 5.9, 2.19], "Al14": [10.7, 7.18, 8.25], "Al15": [4.03, 10.24, 10.98], "Al17": [8.4, 11.26, 2.76], "Al18": [5.7, 8.11, 9.52], "Al21": [3.38, 4.13, 3.08], "Al22": [4.04, 7.96, 4.78], "Al25": [1.29, 9.39, 10.15], "Al26": [0.93, 7.39, 5.42], "Hf28": [10.13, 8.96, 2.35], "Hf29": [9.47, 9.45, 5.8], "Hf30": [7.3, 10.71, 8.37], "Hf33": [2.41, 0.57, 2.71], "Hf37": [10.66, 1.33, 0.05], "Hf40": [2.55, 3.17, 0.56], "O43": [1.33, 7.15, 2.3], "O47": [10.72, 8.04, 6.72], "O53": [1.44, 9.62, 2.52], "O55": [6.0, 6.25, 2.14], "O59": [13.46, 8.6, 0.67], "O60": [-0.04, 8.38, 4.32], "O61": [5.19, 0.36, 7.67], "O62": [2.85, 10.34, 9.66], "O65": [1.98, 5.68, 10.57], "O67": [6.3, 8.83, 2.74], "O72": [-0.16, 8.49, 0.41], "O73": [6.26, 8.96, 8.11], "O74": [3.44, 8.27, 3.14], "O78": [2.85, 3.0, 9.33], "O80": [9.7, 2.63, 1.4], "O86": [10.23, 5.6, 1.11], "O89": [9.86, 10.92, 1.8], "O90": [5.37, 8.78, 0.24], "O93": [1.3, 7.92, 9.09], "O94": [8.34, 6.86, 3.67], "O96": [9.21, 9.96, 7.79], "O97": [0.3, 10.82, 9.84], "O99": [4.27, 7.19, 9.16], "O100": [8.49, 7.73, 1.39], "O101": [0.54, 3.58, 10.4], "O102": [1.71, 1.23, 0.83], "O104": [6.75, 7.01, 10.43], "O106": [7.87, 9.74, 10.03], "O107": [9.84, 2.1, 9.01], "O109": [4.05, 10.5, 1.94], "O110": [4.06, 4.44, 1.13], "P112": [2.29, 8.35, 2.19]}}, {"charge": "+1", "unpaired_electrons": 1, "carriers": "on or beside the defect", "formation_energy_in_r2scan_ev": 3.15, "correction_included_in_hse06_ev": 0.19, "bonds_of_the_added_P": "O at 1.64, O at 1.72, O at 1.72, O at 1.72, O at 1.74 Å", "atoms_with_most_spin": [{"atom": "P112", "spin": 0.44}], "other_minima": [{"uncorrected_energy_over_this_in_hse06_ev": 0.51, "unpaired_electrons": 1}], "unpaired_electrons_tried_in_either_method": [1], "starts": {"HSE06": 2, "r²SCAN": 17}, "largest_force_ev_per_angstrom": 0.025, "relaxed_positions_of_atoms_that_moved_over_0.15_angstrom": {"Al8": [2.76, 6.78, 9.73], "Al11": [9.59, 4.02, 0.43], "Al15": [4.0, 10.42, 11.09], "Al16": [1.35, 5.78, 1.3], "Al17": [8.5, 11.26, 2.76], "Al25": [1.33, 9.47, 9.97], "Al26": [0.92, 7.42, 5.47], "Hf28": [10.36, 8.93, 2.47], "Hf37": [10.65, 1.27, 0.11], "O43": [2.73, 7.05, 0.81], "O47": [10.77, 8.08, 6.83], "O51": [7.11, 10.75, 6.12], "O53": [1.65, 9.56, 2.9], "O54": [8.43, 1.54, 7.11], "O59": [11.97, 7.31, 2.51], "O60": [-0.17, 8.35, 4.46], "O61": [5.11, 0.37, 7.69], "O62": [2.86, 10.33, 9.77], "O65": [1.87, 5.34, 10.35], "O72": [0.93, 8.77, 0.84], "O74": [3.59, 8.05, 2.91], "O80": [9.53, 2.47, 1.51], "O86": [10.42, 5.47, 1.14], "O89": [9.95, 10.85, 1.83], "O93": [1.38, 7.87, 9.2], "O97": [0.11, 10.68, 9.78], "O101": [0.4, 3.37, 10.71], "O103": [1.96, 4.39, 2.17], "O107": [9.85, 2.06, 9.03], "P112": [2.21, 8.29, 1.88]}}, {"charge": "0", "unpaired_electrons": 0, "carriers": "on or beside the defect", "lowest_of_the_charges_tried_at_fermi_levels": "above 3.44 eV and below 4.88 eV", "formation_energy_in_r2scan_ev": 4.67, "bonds_of_the_added_P": "O at 1.57, O at 1.64, O at 1.65 Å", "unpaired_electrons_tried_in_either_method": [0, 2], "starts": {"HSE06": 1, "r²SCAN": 36}, "largest_force_ev_per_angstrom": 0.018, "relaxed_positions_of_atoms_that_moved_over_0.15_angstrom": {"Al3": [1.55, 4.22, 8.77], "Al4": [6.53, 7.74, 1.26], "Al6": [8.93, 8.44, 10.45], "Al8": [2.62, 6.76, 9.36], "Al9": [5.68, 10.43, 2.59], "Al11": [9.56, 4.08, 0.34], "Al13": [8.79, 5.94, 2.14], "Al14": [10.71, 7.2, 8.3], "Al15": [3.96, 10.22, 11.03], "Al17": [8.41, 11.21, 2.73], "Al18": [5.7, 8.14, 9.51], "Al25": [1.32, 9.38, 10.22], "Al26": [0.99, 7.39, 5.46], "Hf28": [10.47, 9.05, 2.37], "Hf29": [9.53, 9.42, 5.79], "Hf37": [10.67, 1.28, 0.08], "Hf40": [2.55, 3.17, 0.57], "O43": [1.29, 7.21, 2.22], "O47": [10.78, 8.05, 6.77], "O49": [2.73, 7.33, 5.78], "O53": [1.18, 10.04, 2.63], "O55": [5.99, 6.24, 2.13], "O59": [13.42, 8.8, 0.74], "O60": [-0.01, 8.33, 4.39], "O61": [5.19, 0.36, 7.67], "O62": [2.88, 10.32, 9.61], "O65": [1.94, 5.64, 10.52], "O67": [6.32, 8.83, 2.75], "O72": [-0.17, 8.48, 0.38], "O73": [6.25, 8.95, 8.08], "O74": [3.27, 8.42, 3.25], "O78": [2.84, 2.99, 9.33], "O80": [9.75, 2.64, 1.42], "O86": [10.23, 5.59, 1.08], "O89": [9.73, 10.95, 1.63], "O90": [5.34, 8.76, 0.25], "O93": [1.32, 7.91, 9.14], "O96": [9.21, 9.95, 7.79], "O97": [0.34, 10.81, 9.84], "O99": [4.27, 7.19, 9.14], "O100": [8.41, 7.64, 1.33], "O101": [0.52, 3.57, 10.38], "O102": [1.74, 1.25, 0.82], "O104": [6.69, 6.97, 10.39], "O106": [7.81, 9.7, 10.01], "O110": [4.09, 4.41, 1.01], "P112": [2.87, 7.59, 1.98]}}, {"charge": "−1", "unpaired_electrons": 1, "carriers": "on or beside the defect", "lowest_of_the_charges_tried_at_fermi_levels": "above 4.88 eV", "formation_energy_in_r2scan_ev": 8.6, "correction_included_in_hse06_ev": 0.07, "bonds_of_the_added_P": "O at 1.57, O at 1.63, Al at 2.61 Å", "atoms_with_most_spin": [{"atom": "P112", "spin": 0.61}, {"atom": "O74", "spin": 0.1, "from_the_added_atom_angstrom": 1.6, "bonds": "P at 1.57, Al at 1.75 Å"}], "other_minima": [{"uncorrected_energy_over_this_in_hse06_ev": 0.15, "unpaired_electrons": 1}], "unpaired_electrons_tried_in_either_method": [1], "starts": {"HSE06": 2, "r²SCAN": 31}, "largest_force_ev_per_angstrom": 0.034, "relaxed_positions_of_atoms_that_moved_over_0.15_angstrom": {"Al3": [1.58, 4.14, 8.72], "Al4": [6.58, 7.72, 1.28], "Al6": [8.97, 8.47, 10.44], "Al8": [2.58, 6.73, 9.42], "Al9": [5.68, 10.41, 2.6], "Al11": [9.22, 4.06, 0.48], "Al13": [9.15, 6.1, 2.17], "Al14": [10.68, 7.12, 8.31], "Al15": [3.99, 10.15, 11.03], "Al16": [1.03, 5.75, 1.43], "Al17": [8.44, 11.19, 2.73], "Al18": [5.69, 8.09, 9.51], "Al25": [1.31, 9.35, 10.2], "Al26": [0.99, 7.41, 5.49], "Hf28": [10.45, 8.96, 2.42], "Hf29": [9.55, 9.44, 5.81], "Hf34": [3.42, 1.14, 8.48], "Hf37": [10.69, 1.3, 0.05], "O43": [0.05, 6.85, 2.53], "O47": [10.72, 7.99, 6.79], "O49": [2.74, 7.32, 5.78], "O50": [5.76, 4.84, 9.41], "O52": [8.41, 4.17, 9.67], "O53": [1.28, 9.89, 2.47], "O55": [5.89, 6.29, 2.12], "O59": [13.51, 8.58, 0.64], "O60": [0.14, 8.56, 4.51], "O61": [5.17, 0.34, 7.67], "O62": [2.85, 10.32, 9.66], "O65": [1.92, 5.67, 10.63], "O66": [4.66, 0.79, 10.24], "O67": [6.33, 8.83, 2.77], "O72": [-0.13, 8.47, 0.35], "O73": [6.23, 8.93, 8.09], "O74": [3.32, 8.25, 3.18], "O78": [3.02, 3.0, 9.32], "O80": [9.71, 2.63, 1.39], "O82": [8.67, 9.67, 3.69], "O86": [10.21, 5.42, 0.79], "O89": [9.77, 10.97, 1.65], "O90": [5.4, 8.73, 0.25], "O93": [1.3, 7.89, 9.1], "O94": [8.31, 6.83, 3.67], "O96": [9.21, 9.98, 7.79], "O97": [0.34, 10.82, 9.82], "O99": [4.24, 7.17, 9.17], "O100": [8.42, 7.71, 1.32], "O101": [0.71, 3.38, 10.19], "O102": [1.74, 1.26, 0.84], "O104": [6.73, 6.93, 10.36], "O105": [2.85, 5.48, 8.15], "O106": [7.84, 9.71, 9.99], "O107": [9.73, 2.05, 9.05], "O109": [4.08, 10.48, 1.97], "O110": [4.06, 4.44, 1.1], "P112": [2.99, 7.41, 1.88]}}]}